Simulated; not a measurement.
{"formula": "Ba2Ti3O8", "space_group": "C2/m", "property": "effective masses", "method": {"name": "r²SCAN without spin–orbit coupling or phonons, as the bare bands' conductivity masses, averaged over each edge's carriers at 300 K", "program": "The DFT code and BoltzTraP2 26.3.1"}, "notes": ["A carrier's mass is the harmonic mean over directions.", "The distance to the next band is the least at one k-point, among the states within 0.1 eV of the edge.", "Coordinates of k are in the reciprocal axes of the conventional cell.", "The remaining notes are on the crystal's structure and ground state.", "In a wide-gap oxide of Ti, V, Nb, Ta, Mo or W, the gap in r²SCAN is typically 0 to 15% below the measured edge of absorption, by our tests."], "caution": "Some of these results are doubtful; see the notes after them.", "structure": {"cell": {"a": 12.451, "b": 6.184, "c": 5.179, "beta": 109.71}, "sites": [["Ba", "4i", 0.2776, 0, 0.8266], ["Ti", "2a", 0, 0, 0], ["Ti", "4h", 0, 0.264, 0.5], ["O", "4i", 0.09, 0, 0.3957], ["O", "4i", 0.4026, 0, 0.5192], ["O", "8j", 0.0881, 0.2157, 0.8802]], "relaxed_in": "r²SCAN", "starting_structure": "a calculated one from the Alexandria database"}, "values": {"electron_mass_mₑ": 3.3, "electron_masses_by_direction_mₑ": {"along b": 1.4, "at 9° from c": 5.8, "at 9° from the normal to the bc plane": 22}, "electron_density_of_states_mass_mₑ": 4.8, "effective_density_of_conduction_states_at_300_K_per_cm3": 2.6e+20, "conduction_bottom_at": "Γ", "distance_to_the_next_conduction_band_eV": 0.14, "hole_mass_mₑ": 2.3, "hole_masses_by_direction_mₑ": {"at 29° from the normal to the bc plane": 1.2, "at 29° from c": 4.1, "along b": 4.9}, "hole_density_of_states_mass_mₑ": 4.4, "effective_density_of_valence_states_at_300_K_per_cm3": 2.3e+20, "valence_top_at": "near k = (0, 0.28, 0)", "distance_to_the_next_valence_band_eV": 0.09}, "ground_state": {"method": "r²SCAN", "program": "dft", "energy_above_hull_meV_per_atom": 77, "magnetic_order": "none"}, "notes_on_the_results": {"on_the_method": {"known_error": "We have no test on bands as narrow as its electrons', whose masses depend strongly on the functional, and whose real carriers often hop as small polarons, while in our tests the holes' masses of nine semiconductors were 13% off HSE06's."}}, "run_times": {"this_property": ["r²SCAN single point with band energies, 5 runs (13 atoms, 48 k-points): from 9 s (bands at 289 k-points) to 11 s (bands at 320 k-points) on 16 vCPUs (AMD EPYC), summing to 51 s.", "r²SCAN single point with band energies (13 atoms, 48 k-points, bands at 1 k-point): 6 s on 4 vCPUs (AMD EPYC).", "BoltzTraP2, band interpolation and Boltzmann transport (13 atoms, 6 bands, 607 irreducible k-points): 8 s on 4 vCPUs (Intel Xeon).", "Together these used 15 vCPU-minutes."]}}